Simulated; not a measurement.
{"formula": "Ba6MgSi2", "space_group": "Immm", "property": "Bader charges", "method": {"name": "r²SCAN, with Bader's analysis of the density", "program": "our DFT code", "known_error": "In our tests on over 100 crystals, our DFT code's and VASP's mean charges of an element differed by 0.01 e in the median, and by about 0.3 e at most, in perchlorates, where our DFT code's match a calculation with all the electrons."}, "notes": ["Sites are numbered by element in the order of the structure's list, and are given only where an element's atoms differ by 0.05 e or more.", "A Bader charge is not an oxidation state: in a salt it's usually smaller, and in an alloy it also counts how the atoms share the space.", "Our own script averages the atoms' charges, and gives any maximum of the density on a bond between two like atoms of a non-metal or metalloid to those atoms.", "Electrons between the atoms, as in an electride, count as an atom's unless the density has a maximum there."], "caution": "The crystal's structure or ground state is in some doubt; see the notes after the results.", "values": {"mean_charges_e": {"Ba": 0.83, "Mg": -1.51, "Si": -1.64}, "charges_of_unlike_sites_e": {"Ba1": 0.95, "Ba2": 0.62, "Ba3": 0.94, "Mg1": -1.46, "Mg2": -1.57}, "mean_basin_volumes_Å3": {"Ba": 40.8, "Mg": 69.9, "Si": 41.2}, "electrons_outside_the_atoms_per_formula_unit": 0.22}, "structure": {"cell": {"a": 11.66, "b": 11.5, "c": 12.012}, "sites": [["Ba", "8l", 0, 0.3073, 0.319], ["Ba", "8m", 0.2177, 0, 0.2235], ["Ba", "8n", 0.18, 0.2943, 0], ["Mg", "2a", 0, 0, 0], ["Mg", "2c", 0.5, 0.5, 0], ["Si", "4e", 0.392, 0, 0], ["Si", "4j", 0.5, 0, 0.3974]], "relaxed_in": "r²SCAN", "starting_structure": "a calculated one from the Alexandria database"}, "ground_state": {"method": "r²SCAN", "program": "our DFT code", "energy_above_hull_meV_per_atom": 52, "magnetic_order": "antiferromagnetic"}, "notes_on_the_results": {"notes": ["The density has maxima away from the nuclei, whose 0.22 electrons per formula unit belong to no atom.", "The remaining notes are on the crystal's structure and ground state.", "DFT often gives a metal weak moments that the real one lacks, so this one's may not be real.", "In its magnetic order, a distortion strains the crystal by up to 0.5% and shifts atoms by up to 0.03 Å, which is averaged out in the structure that is given."]}, "run_times": {"this_property": ["Our DFT code, r²SCAN single point with Bader charges, with its SCF unconverged (36 atoms, 63 k-points, spin-polarised): 14 min on 16 vCPUs (AMD EPYC).", "Our DFT code, r²SCAN single point with Bader charges (36 atoms, 63 k-points, spin-polarised): 25 min on 32 vCPUs (AMD EPYC).", "Together these used 17 vCPU-hours."]}}